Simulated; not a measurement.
{"material": "Sc on InAlP₂(001)", "family": "semiconductors under one contact", "design": {"semiconductor": "InAlP2", "face": "(001)", "contact": "Sc"}, "name": "Sc on InAlP₂(001)", "semiconductor": "InAlP2", "semiconductor_face": "(001)", "contact": "Sc", "contact_structure": "hcp", "contact_space_group": "P6_3/mmc", "spin": "none, so any magnetic order is left out", "terminating_element": null, "segregated_element": null, "method": "Periodic cells of alternating semiconductor and contact, each with two interfaces and its own orientation of the contact, which takes the strain. The learned potential PET-MAD chose each cell's endings and arrangement. Our DFT code then relaxed all but the semiconductor's middle in r²SCAN (PAW, 480 eV). A barrier joins r²SCAN's Fermi level to the bulk's HSE06 band edges through the electrostatic potential in that middle, with spin–orbit coupling in the valence edge. It and the interface energy are means of the cell's two interfaces. The interface energy is against the bulk semiconductor and the strained contact, whose strain energy is the learned potential's, at the chemical potentials given, which are in the middle of any range that is left free, and against the pure element for any added atoms. That with no reservoir has each cell at the potentials that favour it least, of those that the two crystals allow with the difference between the two mixed elements held as given. A relaxation has settled once its forces are under 0.12 eV/Å and the next step promises under 0.03 eV, or once they are under 0.35 eV/Å and two steps have gained under 0.03 eV.", "check_against_measurements": {"summary": "The calculated electron barriers were compared with 84 published values, for cleanly laid metals and a few silicides on 16 semiconductors, and their difference between two semiconductors under one contact was 0.42 eV off (root mean square), or 0.38 eV without two partly finished cases. Diamond, SiC, GaN and ZnO were then set aside, as their barriers had been 0.6 to 1.2 eV off in separate checks of changing the contact, and on the other eleven it was 0.30 eV off, against 0.58 eV for predicting none, with barriers that were 0.16 eV too low on average, and nearly 0.4 eV on ZnS, ZnTe and CdTe. The difference between two contacts on one III–V crystal was worse than predicting none, and so was that between two nitrides or other such compounds on Si or Ge. On Ge, counting a later comparison, six of the seven contacts that were calculated under 0.35 eV measure 0.49 to 0.60. The ordered alloys, InAs, GaSb, AlSb, AlP, BP, BAs, BeTe, CdSe, the polar faces of CdS, compound contacts on any of these but Si and Ge, hole barriers, interface energies and the effect of changing the face are unchecked.", "properties": {"electron barrier": {"bar": "missed, with an error in a change of 0.42 eV, against a bar of 0.40 and 1.50 for predicting no change, once two partly finished cases are counted", "least_change_taken_as_resolved": "0.45 eV"}}, "failed": {"a barrier's change between two contacts on one III–V crystal": "an error in a change of 0.22 eV, against a bar of 0.40 and 0.17 for predicting no change", "a barrier's change between two nitrides or other such compounds on Si or Ge": "an error in a change of 0.36 eV, against a bar of 0.40 and 0.26 for predicting no change"}}, "notes": ["every interface is clean and at 0 K; the search lets the outer 3 to 4 Å of each crystal mix, which for a reactive metal can take up most or all of the contact, as that may be only 11 Å thick", "the search is short and can miss the lowest arrangement, and the barriers have no image lowering or band bending", "the k-mesh is shifted to leave out the zone's centre, so states at a band's very edge aren't sampled; a negative barrier means that the Fermi level lies in the band, and its size is rough", "VASP supplied the band edges' small steps from the k-mesh to the true extrema, and the spin–orbit shift", "the two mixed elements' chemical potentials differ as the energies of formation of InP and AlP do, or as nearly as the contact allows", "InAlP₂ is an ordered crystal, which stands for the alloy with equal parts"], "caution": "Some of these results are doubtful; see the notes after them.", "electron_barrier_eV": 0.63, "hole_barrier_eV": 1.6, "hse06_band_gap_eV": 2.23, "interface_energy_J_per_m2": -2.62, "interface_energy_with_no_reservoir_J_per_m2": -2.33, "values_are": "means over the cells", "cells_without_a_result": 0, "barrier_standard_error_eV": 0.14, "barrier_standard_error_is": "from the difference between a cell's two interfaces", "chemical_potentials_against_the_elements_eV": {"In": -0.36, "Al": -1.1, "P": -0.36, "Sc": 0.0}, "cells": [{"contact_face": "(0001)", "contact_strains_percent": [2.3, -1.6], "area_angstrom2": 48.3, "formula": "Al11In11P27Sc33", "electron_barrier_eV": 0.55, "hole_barrier_eV": 1.68, "interface_energy_J_per_m2": -2.58, "rough_electron_barriers_at_the_semiconductors_upper_and_lower_faces_from_the_field_in_its_middle_eV": [0.28, 0.82], "k_mesh": [6, 4, 1], "largest_force_eV_per_angstrom": 0.06, "relaxation_settled": true, "thickest_mixed_layer_angstrom": 6.1, "contact_atoms": 33, "contact_atoms_over_3.6_angstrom_from_the_semiconductors": 12, "structure_from_the_learned_potential": {"lattice_angstrom": [[4.012, 4.012, 0.0], [-8.024, 4.012, 0.0], [0.48, 0.405, 38.861]], "species": ["P", "Sc", "Sc", "Sc", "Sc", "Sc", "In", "P", "P", "Sc", "Sc", "Sc", "In", "Sc", "P", "P", "P", "Al", "Al", "Al", "P", "P", "P", "In", "In", "In", "P", "P", "P", "Al", "Al", "Al", "P", "P", "P", "In", "In", "In", "P", "P", "P", "Al", "Al", "Al", "P", "P", "P", "In", "In", "In", "P", "P", "P", "Sc", "Al", "Al", "Sc", "Sc", "Sc", "P", "P", "P", "Sc", "Sc", "Sc", "Sc", "Sc", "Sc", "Sc", "Sc", "Sc", "Sc", "Sc", "Sc", "Sc", "Sc", "Sc", "Sc", "Sc", "Sc", "Sc", "Sc"], "cartesian_positions_angstrom": [[0.583, 4.382, -14.957], [-3.933, 7.494, -14.053], [-4.207, 4.189, -13.96], [-1.492, 5.353, -13.798], [-1.878, 1.971, -13.75], [1.388, 2.339, -13.634], [-6.138, 3.835, -11.909], [-2.201, 3.84, -11.785], [1.986, 3.9, -11.477], [-4.12, 5.821, -11.075], [0.158, 5.854, -11.09], [-0.26, 2.057, -11.008], [-5.942, 3.344, -9.178], [1.985, 3.925, -8.868], [0.02, 1.976, -8.395], [-3.838, 1.887, -8.409], [-4.102, 6.118, -8.382], [-3.977, 4.007, -7.124], [-0.189, 3.972, -6.998], [0.141, 0.06, -6.914], [-5.908, 4.007, -5.67], [1.975, 4.008, -5.769], [-2.088, 4.018, -5.677], [-2.006, 6.018, -4.14], [-6.018, 6.018, -4.14], [-2.006, 2.006, -4.14], [0.0, 6.018, -2.588], [-4.012, 6.018, -2.588], [0.0, 2.006, -2.588], [-4.012, 4.012, -1.294], [0.0, 0.0, -1.294], [0.0, 4.012, -1.294], [-6.018, 4.012, 0.0], [2.006, 4.012, 0.0], [-2.006, 4.012, 0.0], [-2.006, 6.018, 1.552], [-6.018, 6.018, 1.552], [-2.006, 2.006, 1.552], [0.0, 6.018, 3.104], [-4.012, 6.018, 3.104], [0.0, 2.006, 3.104], [-4.012, 4.012, 4.398], [0.0, 0.0, 4.398], [0.0, 4.012, 4.398], [-6.015, 4.031, 5.706], [2.0, 4.032, 5.701], [-2.005, 3.966, 5.724], [-2.11, 5.985, 7.196], [2.013, 2.068, 7.258], [-2.067, 1.972, 7.316], [-4.114, 2.078, 8.856], [-0.023, 1.703, 8.963], [-3.987, 6.073, 9.034], [-5.81, 4.039, 9.61], [0.064, 3.925, 9.774], [2.718, 3.866, 10.098], [-3.344, 2.16, 11.514], [-3.457, 5.929, 11.651], [0.695, 1.892, 11.73], [-1.296, 3.97, 11.892], [-5.432, 3.854, 12.153], [2.829, 4.033, 12.478], [-0.965, 5.446, 14.173], [-4.079, 4.496, 14.369], [1.606, 3.036, 14.552], [-1.525, 2.164, 14.183], [0.77, -0.174, 14.314], [-2.682, 5.958, 16.91], [-3.476, 2.711, 16.876], [-1.05, 0.362, 16.996], [2.154, 1.114, 16.982], [-0.317, 3.572, 16.933], [-4.022, 4.607, 19.588], [-0.825, 5.419, 19.56], [1.574, 2.991, 19.553], [0.798, -0.209, 19.594], [-1.642, 2.206, 19.55], [-2.677, 5.998, 22.24], [-3.452, 2.748, 22.256], [-1.073, 0.354, 22.181], [2.172, 1.144, 22.305], [-0.323, 3.533, 22.212]]}, "structure_relaxed_in_r2scan": {"lattice_angstrom": [[4.012, 4.012, 0.0], [-8.024, 4.012, 0.0], [0.505, 0.424, 38.787]], "species": ["P", "Sc", "Sc", "Sc", "Sc", "Sc", "In", "P", "P", "Sc", "Sc", "Sc", "In", "Sc", "P", "P", "P", "Al", "Al", "Al", "P", "P", "P", "In", "In", "In", "P", "P", "P", "Al", "Al", "Al", "P", "P", "P", "In", "In", "In", "P", "P", "P", "Al", "Al", "Al", "P", "P", "P", "In", "In", "In", "P", "P", "P", "Sc", "Al", "Al", "Sc", "Sc", "Sc", "P", "P", "P", "Sc", "Sc", "Sc", "Sc", "Sc", "Sc", "Sc", "Sc", "Sc", "Sc", "Sc", "Sc", "Sc", "Sc", "Sc", "Sc", "Sc", "Sc", "Sc", "Sc"], "cartesian_positions_angstrom": [[0.567, 4.359, -14.982], [-3.873, 7.506, -14.046], [-4.25, 4.182, -13.978], [-1.496, 5.346, -13.771], [-1.944, 1.926, -13.683], [1.381, 2.354, -13.615], [-6.131, 3.86, -11.855], [-2.248, 3.826, -11.771], [2.016, 3.936, -11.503], [-4.088, 5.808, -11.078], [0.112, 5.828, -11.036], [-0.236, 2.084, -10.98], [-5.964, 3.332, -9.169], [2.005, 3.931, -8.862], [0.003, 1.989, -8.39], [-3.842, 1.877, -8.38], [-4.098, 6.08, -8.373], [-3.982, 3.984, -7.12], [-0.171, 3.958, -6.988], [0.148, 0.054, -6.932], [-5.914, 4.01, -5.656], [1.992, 4.008, -5.749], [-2.083, 4.019, -5.669], [-2.006, 6.018, -4.14], [-6.018, 6.018, -4.14], [-2.006, 2.006, -4.14], [0.0, 6.018, -2.588], [-4.012, 6.018, -2.588], [0.0, 2.006, -2.588], [-4.012, 4.012, -1.294], [0.0, 0.0, -1.294], [0.0, 4.012, -1.294], [-6.018, 4.012, 0.0], [2.006, 4.012, 0.0], [-2.006, 4.012, 0.0], [-2.006, 6.018, 1.552], [-6.018, 6.018, 1.552], [-2.006, 2.006, 1.552], [0.0, 6.018, 3.104], [-4.012, 6.018, 3.104], [0.0, 2.006, 3.104], [-4.012, 4.012, 4.398], [0.0, 0.0, 4.398], [0.0, 4.012, 4.398], [-6.011, 4.04, 5.702], [2.003, 4.038, 5.7], [-2.007, 3.973, 5.716], [-2.124, 5.989, 7.214], [2.022, 2.08, 7.284], [-2.056, 1.986, 7.332], [-4.103, 2.078, 8.87], [-0.035, 1.72, 9.006], [-3.99, 6.084, 9.084], [-5.822, 4.041, 9.57], [-0.003, 3.937, 9.812], [2.683, 3.86, 10.12], [-3.323, 2.133, 11.512], [-3.517, 5.925, 11.643], [0.696, 1.905, 11.724], [-1.378, 3.99, 11.911], [-5.439, 3.819, 12.133], [2.842, 4.057, 12.499], [-0.978, 5.425, 14.177], [-4.087, 4.473, 14.367], [1.622, 3.011, 14.57], [-1.509, 2.144, 14.193], [0.761, -0.164, 14.329], [-2.682, 5.958, 16.918], [-3.469, 2.703, 16.89], [-1.034, 0.367, 17.009], [2.177, 1.114, 17.012], [-0.315, 3.566, 16.937], [-4.016, 4.603, 19.576], [-0.819, 5.401, 19.51], [1.563, 2.975, 19.497], [0.801, -0.223, 19.598], [-1.645, 2.197, 19.509], [-2.652, 5.998, 22.176], [-3.453, 2.761, 22.177], [-1.041, 0.353, 22.094], [2.191, 1.148, 22.244], [-0.34, 3.523, 22.158]]}}, {"contact_face": "(0001)", "contact_strains_percent": [-1.6, -5.3], "area_angstrom2": 80.5, "formula": "Al20In20P48Sc60", "electron_barrier_eV": 0.71, "hole_barrier_eV": 1.52, "interface_energy_J_per_m2": -2.67, "rough_electron_barriers_at_the_semiconductors_upper_and_lower_faces_from_the_field_in_its_middle_eV": [0.63, 0.79], "depth_of_the_deepest_atom_whose_bonding_differs_from_the_bulks_angstrom": 5.6, "k_mesh": [6, 2, 1], "largest_force_eV_per_angstrom": 0.087, "relaxation_settled": true, "thickest_mixed_layer_angstrom": 5.4, "contact_atoms": 60, "contact_atoms_over_3.6_angstrom_from_the_semiconductors": 23, "structure_from_the_learned_potential": {"lattice_angstrom": [[4.012, 4.012, 0.0], [-12.035, 8.024, 0.0], [4.121, -4.826, 41.513]], "species": ["Sc", "Sc", "Sc", "Sc", "Sc", "Sc", "Sc", "Sc", "Sc", "P", "P", "P", "P", "P", "Sc", "Sc", "Sc", "Sc", "Sc", "Sc", "In", "P", "In", "In", "In", "In", "P", "Sc", "Sc", "P", "P", "P", "P", "Al", "Al", "Al", "Al", "Al", "P", "P", "P", "P", "P", "In", "In", "In", "In", "In", "P", "P", "P", "P", "P", "Al", "Al", "Al", "Al", "Al", "P", "P", "P", "P", "P", "In", "In", "In", "In", "In", "P", "P", "P", "P", "P", "Al", "Al", "Al", "Al", "Al", "P", "P", "P", "P", "P", "In", "In", "In", "In", "In", "P", "P", "P", "P", "P", "Al", "Al", "Al", "Sc", "Al", "Al", "P", "P", "Sc", "Sc", "P", "Sc", "P", "Sc", "Sc", "Sc", "Sc", "P", "Sc", "Sc", "Sc", "Sc", "Sc", "Sc", "Sc", "Sc", "P", "P", "Sc", "Sc", "Sc", "Sc", "Sc", "Sc", "Sc", "Sc", "Sc", "Sc", "Sc", "Sc", "Sc", "Sc", "Sc", "Sc", "Sc", "Sc", "Sc", "Sc", "Sc", "Sc", "Sc", "Sc", "Sc", "Sc", "Sc"], "cartesian_positions_angstrom": [[-7.653, 8.142, -15.717], [-3.248, 3.776, -15.715], [-5.412, 5.944, -15.424], [-0.159, 4.452, -15.569], [-6.739, 11.208, -15.53], [2.048, 2.291, -15.454], [-1.156, 1.353, -15.28], [-2.163, 6.72, -15.15], [-4.484, 9.054, -15.148], [0.404, 6.162, -13.748], [-8.498, 11.328, -13.593], [0.123, 2.73, -13.601], [-8.87, 7.233, -13.566], [-6.486, 4.653, -13.412], [-6.912, 9.386, -12.907], [-2.008, 3.926, -12.763], [-3.971, 6.678, -12.449], [-10.656, 8.791, -12.532], [1.579, 4.328, -12.325], [-7.614, 6.094, -11.543], [-4.93, 3.867, -11.417], [-5.693, 8.031, -11.19], [-1.871, 5.287, -10.127], [-10.301, 7.052, -10.107], [-1.946, 2.153, -9.963], [1.96, 2.233, -9.932], [-7.966, 6.191, -8.718], [-5.778, 8.033, -8.674], [-2.226, 8.134, -8.568], [-4.056, 5.944, -8.462], [-0.054, 6.13, -8.313], [-7.956, 10.051, -8.331], [0.0, 2.066, -8.243], [0.063, 4.084, -7.033], [-0.028, 0.039, -7.018], [-8.216, 7.983, -7.088], [-3.825, 4.053, -6.913], [-4.04, 6.952, -6.305], [-10.083, 8.015, -5.691], [-1.985, 8.073, -5.785], [-6.115, 8.043, -5.812], [2.022, 4.018, -5.686], [-1.877, 4.018, -5.658], [-6.018, 10.03, -4.14], [-2.006, 6.018, -4.14], [-6.018, 6.018, -4.14], [2.006, 2.006, -4.14], [-2.006, 2.006, -4.14], [-8.024, 6.018, -2.588], [0.0, 6.018, -2.588], [-4.012, 6.018, -2.588], [-8.024, 10.03, -2.588], [0.0, 2.006, -2.588], [-8.024, 8.024, -1.294], [-4.012, 4.012, -1.294], [-4.012, 8.024, -1.294], [0.0, 0.0, -1.294], [0.0, 4.012, -1.294], [-10.03, 8.024, 0.0], [-2.006, 8.024, 0.0], [-6.018, 8.024, 0.0], [2.006, 4.012, 0.0], [-2.006, 4.012, 0.0], [-6.018, 10.03, 1.552], [-2.006, 6.018, 1.552], [-6.018, 6.018, 1.552], [2.006, 2.006, 1.552], [-2.006, 2.006, 1.552], [-8.024, 6.018, 3.104], [0.0, 6.018, 3.104], [-4.012, 6.018, 3.104], [-8.024, 10.03, 3.104], [0.0, 2.006, 3.104], [-8.024, 8.024, 4.398], [-4.012, 4.012, 4.398], [-4.012, 8.024, 4.398], [0.0, 0.0, 4.398], [0.0, 4.012, 4.398], [-10.033, 7.935, 5.668], [-1.996, 8.041, 5.7], [-5.996, 8.013, 5.74], [2.0, 4.084, 5.67], [-2.027, 4.016, 5.734], [-10.002, 10.022, 7.026], [-2.053, 6.058, 7.257], [-2.153, 2.018, 7.31], [-5.87, 10.012, 7.324], [-5.974, 5.995, 7.31], [0.053, 2.051, 8.644], [-8.073, 9.828, 8.663], [-0.149, 6.008, 8.944], [-7.9, 5.916, 8.955], [-3.955, 5.998, 9.006], [-8.034, 11.966, 9.7], [-4.625, 7.967, 10.178], [-4.172, 4.0, 10.31], [-9.958, 9.931, 10.491], [-7.549, 7.866, 10.366], [-0.305, 3.902, 10.215], [2.016, 4.361, 11.023], [-10.159, 7.541, 11.076], [-2.108, 5.943, 11.42], [-5.88, 9.32, 12.27], [-7.04, 6.736, 12.561], [-2.447, 2.599, 12.131], [-3.832, 7.526, 12.825], [3.891, 3.875, 12.774], [-5.064, 4.957, 12.991], [0.448, 3.539, 13.014], [-8.844, 8.428, 13.232], [-2.159, 4.57, 13.678], [-7.938, 5.53, 14.655], [-5.929, 7.568, 14.892], [-2.709, 6.624, 15.165], [-6.88, 10.692, 15.381], [-1.218, 1.159, 15.344], [-3.487, 3.38, 15.529], [-10.147, 10.043, 15.445], [-0.431, 4.383, 15.731], [-5.472, 5.116, 15.729], [-8.356, 7.997, 15.89], [-3.028, 1.553, 18.142], [0.042, 2.415, 18.092], [-5.408, 3.629, 17.997], [-2.196, 4.641, 18.2], [-7.636, 5.881, 17.685], [-4.53, 6.7, 17.834], [-9.835, 8.136, 18.076], [-6.764, 8.941, 17.942], [3.155, 3.317, 18.076], [-0.397, 4.183, 20.762], [-1.28, 1.075, 20.761], [-2.695, 6.401, 20.706], [-3.565, 3.287, 20.741], [-4.888, 8.603, 20.566], [-5.816, 5.506, 20.573], [-11.135, 6.804, 20.697], [-8.014, 7.688, 20.628], [1.81, 1.944, 20.724], [-3.112, 1.465, 23.425], [0.022, 2.35, 23.516], [-5.362, 3.733, 23.315], [-2.182, 4.603, 23.367], [-7.626, 5.879, 23.301], [-4.507, 6.803, 23.352], [-9.798, 8.182, 23.313], [-6.675, 9.023, 23.3], [3.093, 3.252, 23.394]]}, "structure_relaxed_in_r2scan": {"lattice_angstrom": [[4.012, 4.012, 0.0], [-12.035, 8.024, 0.0], [4.333, -4.699, 41.357]], "species": ["Sc", "Sc", "Sc", "Sc", "Sc", "Sc", "Sc", "Sc", "Sc", "P", "P", "P", "P", "P", "Sc", "Sc", "Sc", "Sc", "Sc", "Sc", "In", "P", "In", "In", "In", "In", "P", "Sc", "Sc", "P", "P", "P", "P", "Al", "Al", "Al", "Al", "Al", "P", "P", "P", "P", "P", "In", "In", "In", "In", "In", "P", "P", "P", "P", "P", "Al", "Al", "Al", "Al", "Al", "P", "P", "P", "P", "P", "In", "In", "In", "In", "In", "P", "P", "P", "P", "P", "Al", "Al", "Al", "Al", "Al", "P", "P", "P", "P", "P", "In", "In", "In", "In", "In", "P", "P", "P", "P", "P", "Al", "Al", "Al", "Sc", "Al", "Al", "P", "P", "Sc", "Sc", "P", "Sc", "P", "Sc", "Sc", "Sc", "Sc", "P", "Sc", "Sc", "Sc", "Sc", "Sc", "Sc", "Sc", "Sc", "P", "P", "Sc", "Sc", "Sc", "Sc", "Sc", "Sc", "Sc", "Sc", "Sc", "Sc", "Sc", "Sc", "Sc", "Sc", "Sc", "Sc", "Sc", "Sc", "Sc", "Sc", "Sc", "Sc", "Sc", "Sc", "Sc", "Sc", "Sc"], "cartesian_positions_angstrom": [[-7.466, 8.084, -15.728], [-3.398, 3.899, -15.638], [-5.316, 6.328, -13.894], [-0.242, 4.402, -15.591], [-6.827, 11.121, -15.585], [2.086, 2.064, -15.245], [-1.276, 1.385, -15.224], [-2.19, 6.668, -14.931], [-4.485, 9.208, -15.129], [0.393, 6.13, -13.787], [-8.546, 11.423, -13.643], [0.115, 2.726, -13.612], [-8.995, 7.481, -13.63], [-7.075, 4.242, -13.187], [-7.234, 9.395, -12.784], [-2.007, 3.894, -12.736], [-3.628, 6.548, -11.144], [-10.913, 8.763, -12.363], [1.506, 4.275, -12.285], [-7.915, 6.002, -11.488], [-4.966, 3.977, -11.6], [-5.841, 7.704, -11.503], [-1.009, 5.271, -10.312], [-10.317, 7.066, -10.014], [-1.875, 2.182, -9.95], [2.073, 2.174, -9.921], [-7.976, 6.182, -8.727], [-5.833, 8.057, -8.901], [-2.123, 8.092, -8.632], [-4.056, 6.112, -8.534], [0.061, 6.241, -8.169], [-7.948, 10.066, -8.273], [0.062, 2.109, -8.234], [0.09, 4.127, -6.993], [0.009, 0.069, -6.994], [-8.191, 7.98, -7.084], [-3.856, 4.323, -6.788], [-4.094, 6.984, -6.339], [-10.058, 8.023, -5.677], [-2.034, 8.073, -5.797], [-6.152, 8.03, -5.781], [2.052, 4.023, -5.67], [-1.85, 4.02, -5.642], [-6.018, 10.03, -4.14], [-2.006, 6.018, -4.14], [-6.018, 6.018, -4.14], [2.006, 2.006, -4.14], [-2.006, 2.006, -4.14], [-8.024, 6.018, -2.588], [0.0, 6.018, -2.588], [-4.012, 6.018, -2.588], [-8.024, 10.03, -2.588], [0.0, 2.006, -2.588], [-8.024, 8.024, -1.294], [-4.012, 4.012, -1.294], [-4.012, 8.024, -1.294], [0.0, 0.0, -1.294], [0.0, 4.012, -1.294], [-10.03, 8.024, 0.0], [-2.006, 8.024, 0.0], [-6.018, 8.024, 0.0], [2.006, 4.012, 0.0], [-2.006, 4.012, 0.0], [-6.018, 10.03, 1.552], [-2.006, 6.018, 1.552], [-6.018, 6.018, 1.552], [2.006, 2.006, 1.552], [-2.006, 2.006, 1.552], [-8.024, 6.018, 3.104], [0.0, 6.018, 3.104], [-4.012, 6.018, 3.104], [-8.024, 10.03, 3.104], [0.0, 2.006, 3.104], [-8.024, 8.024, 4.398], [-4.012, 4.012, 4.398], [-4.012, 8.024, 4.398], [0.0, 0.0, 4.398], [0.0, 4.012, 4.398], [-10.034, 7.959, 5.664], [-1.997, 8.033, 5.696], [-6.003, 8.029, 5.725], [2.002, 4.09, 5.67], [-2.015, 4.036, 5.73], [-10.035, 10.035, 7.052], [-2.004, 6.062, 7.293], [-2.124, 2.036, 7.3], [-5.882, 10.034, 7.31], [-5.994, 6.003, 7.282], [0.046, 2.086, 8.701], [-8.071, 9.887, 8.652], [-0.07, 6.036, 8.958], [-7.917, 5.967, 8.921], [-3.985, 6.027, 8.924], [-8.039, 12.004, 9.749], [-4.618, 7.99, 10.097], [-4.168, 4.072, 10.278], [-9.917, 9.952, 10.494], [-7.602, 7.923, 10.339], [-0.228, 3.974, 10.31], [2.054, 4.346, 11.131], [-10.168, 7.559, 11.084], [-2.026, 5.963, 11.567], [-5.916, 9.295, 12.256], [-7.029, 6.723, 12.543], [-2.45, 2.64, 12.09], [-3.85, 7.522, 12.823], [3.961, 3.902, 12.842], [-5.046, 4.952, 12.963], [0.411, 3.669, 13.097], [-8.827, 8.391, 13.244], [-2.221, 4.542, 13.717], [-7.961, 5.496, 14.62], [-5.97, 7.552, 14.868], [-2.737, 6.615, 15.138], [-6.876, 10.656, 15.409], [-1.186, 1.075, 15.498], [-3.514, 3.282, 15.47], [-10.177, 9.996, 15.498], [-0.47, 4.335, 15.852], [-5.501, 5.086, 15.711], [-8.378, 7.952, 15.909], [-3.035, 1.547, 18.192], [0.039, 2.367, 18.135], [-5.445, 3.592, 17.981], [-2.26, 4.632, 18.253], [-7.616, 5.864, 17.626], [-4.555, 6.723, 17.761], [-9.872, 8.042, 18.144], [-6.801, 8.892, 17.972], [3.13, 3.28, 18.164], [-0.372, 4.148, 20.641], [-1.229, 1.097, 20.834], [-2.685, 6.445, 20.722], [-3.596, 3.253, 20.726], [-4.841, 8.659, 20.505], [-5.742, 5.543, 20.474], [-11.171, 6.767, 20.731], [-7.985, 7.673, 20.655], [1.8, 1.931, 20.708], [-3.207, 1.321, 23.301], [-0.238, 2.096, 23.932], [-5.294, 3.73, 23.225], [-2.149, 4.615, 23.127], [-7.602, 5.799, 23.233], [-4.55, 6.763, 23.269], [-9.781, 8.14, 23.183], [-6.658, 9.057, 23.213], [2.932, 3.099, 23.379]]}}], "notes_on_the_results": {"notes": ["in cells 1 and 2 the two interfaces together are rich in the semiconductor's anions, as the search could choose among a face's endings and add atoms; a real contact with fewer to draw on could have another barrier", "in all of its cells the two crystals have mixed, so the interface isn't abrupt: the barrier there is that of the mixed layer found, and not of the contact's own crystal and face, and the interface energy includes the heat of that reaction, as far as this thin cell and short search let it go", "the search could add or remove atoms at the chemical potentials given, as if from a reservoir, and the interface energy includes what that gained; had the two crystals been their only source, with pure elements left over or the alloy's proportions shifted, the same cells would give −2.33 J/m², or less if those elements reacted in turn", "along (001) this ordered alloy is a stack of pure planes, and the search tried only three of each face's four endings, so which parent compound's layer meets the contact, and a surplus of up to a plane, may come from that limit or from only a slight preference"]}, "run_times": ["structure search with the learned potential PET-MAD, 2 runs (82 to 148 atoms): 426 to 563 s each on 16 vCPUs (AMD EPYC).", "r²SCAN relaxation in our DFT code, 2 runs (82 to 148 atoms): 75 to 302 s each on 16 vCPUs (AMD EPYC, Intel Xeon).", "r²SCAN single point in our DFT code (82 atoms): 348 s on 16 vCPUs (AMD EPYC).", "r²SCAN single point in our DFT code (148 atoms): 234 s on 16 vCPUs (AMD EPYC)."]}